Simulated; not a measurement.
{"formula": "Cs2KCrF6", "space_group": "Fm-3m", "property": "magnetocrystalline anisotropy and orbital moments", "method": {"name": "r²SCAN with spin–orbit coupling, by second variation with a local stand-in for r²SCAN's exchange–correlation kernel in the spins' response", "program": "dft", "known_error": "We haven't tested its orbital moments against measurements."}, "notes": ["These values belong to the calculated collinear order, which may well not be the real one, and another order would have others.", "The crystal and its order are cubic, so to second order in the coupling no direction is favoured. The fourth-order constant that is left isn't calculated.", "Orbital moments are means over a site's atoms, within atomic spheres, in second variation, and positive where parallel to the atom's spin.", "The finest k-mesh has 64 points, with 107 empty bands and a smearing of 0.05 eV.", "The remaining notes are on the crystal's structure and ground state.", "In our tests on five chlorides and bromides, the gap in r²SCAN with a U was up to 1.5 eV too narrow. We have tested no fluoride, whose gap may be several eV too narrow.", "r²SCAN+U can choose the wrong magnetic order, or give one to a crystal that really has none."], "caution": "The crystal's structure or ground state is in some doubt; see the notes after the results.", "structure": {"cell": {"a": 8.994}, "sites": [["Cs", "8c", 0.25, 0.25, 0.25], ["K", "4a", 0, 0, 0], ["Cr", "4b", 0.5, 0.5, 0.5], ["F", "24e", 0.2861, 0, 0]], "relaxed_in": "r²SCAN+U (U = 1 eV on Cr)", "starting_structure": "a measured one from the Crystallography Open Database"}, "values": {"anisotropy_constant_MJ_per_m3": null, "spin_magnetisation_T": 0.19, "orbital_moments_μB": {"spins along a": {"Cr": -0.025}}}, "ground_state": {"method": "r²SCAN+U", "program": "dft", "energy_above_hull_meV_per_atom": 0, "magnetic_order": "ferromagnetic", "kind_of_order_is_decided_in_this_method": false}, "notes_on_the_results": {"notes": ["Spin–orbit coupling is added to the collinear state by second variation. In r²SCAN the spin moments within atomic spheres are Cr 2.41 μB. This calculation leaves out the U, so its moments and gap differ from the ground state's. Without spin–orbit coupling, and on a rough k-mesh, the gap is about 3.7 eV.", "The remaining notes are on the crystal's structure and ground state.", "The magnetic order is undecided, since the lowest states are too close to rank with confidence."]}, "run_times": {"this_property": ["r²SCAN single point with force-theorem magnetic anisotropy (10 atoms, 4×4×4 k-mesh, spin-polarised): 21 s on 4 vCPUs (AMD EPYC)."]}}